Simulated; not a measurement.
{"formula": "WFeB", "space_group": "Pnma", "property": "Bader charges", "method": {"name": "r²SCAN, with Bader's analysis of the density", "program": "our DFT code", "known_error": "In our tests on over 100 crystals, our DFT code's and VASP's mean charges of an element differed by 0.01 e in the median, and by about 0.3 e at most, in perchlorates, where our DFT code's match a calculation with all the electrons."}, "notes": ["A Bader charge is not an oxidation state: in a salt it's usually smaller, and in an alloy it also counts how the atoms share the space.", "Our own script averages the atoms' charges, and gives any maximum of the density on a bond between two like atoms of a non-metal or metalloid to those atoms.", "Electrons between the atoms, as in an electride, count as an atom's unless the density has a maximum there.", "The values leave out spin–orbit coupling.", "The remaining notes are on the crystal's structure and ground state.", "r²SCAN puts the magnetic metals Cr, Fe and Co too low in energy beside many of their compounds, so one that has been made can seem unstable, most of all where that element is among its competing phases.", "r²SCAN can give a metal moments that are too large, or that the real one lacks, and can choose the wrong order."], "structure": {"cell": {"a": 5.798, "b": 3.145, "c": 6.884}, "sites": [["W", "4c", 0.0321, 0.25, 0.1695], ["Fe", "4c", 0.1398, 0.25, 0.5589], ["B", "4c", 0.2624, 0.25, 0.865]], "relaxed_in": "r²SCAN", "starting_structure": "a calculated one from the Materials Project"}, "values": {"mean_charges_e": {"W": 0.85, "Fe": 0.17, "B": -1.02}, "mean_basin_volumes_Å3": {"W": 13.0, "Fe": 9.5, "B": 8.9}}, "ground_state": {"method": "r²SCAN", "program": "our DFT code", "energy_above_hull_meV_per_atom": 14, "magnetic_order": "antiferromagnetic"}, "run_times": {"this_property": ["Our DFT code, r²SCAN single point with Bader charges (12 atoms, 792 k-points, spin-polarised): 66 s on 16 vCPUs (AMD EPYC)."]}}